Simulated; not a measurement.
{"formula": "CsNiPdF5", "space_group": "Imma", "property": "orbital make-up of the electronic states", "method": {"name": "r²SCAN+U (U = 2.4 eV on Ni), with Löwdin's projections of the states", "program": "our DFT code", "known_error": "In our tests on eleven compounds of Cr to Ni, VASP's U, which acts on other orbitals than our DFT code's, gave the d states 1 to 9 points more of the valence edge, in one made the lowest empty state another band's, and moved the d states' centre up by up to 0.4 eV and the anion's p down by up to 0.6 in the five where those were compared, while another choice of orbitals often changes a share by 10 to 60% of itself."}, "notes": ["Our DFT code projects the states on free atoms' orbitals, made orthogonal by Löwdin's method, and our own script averages over energy, so counts and shares are approximate.", "A shell's centre is the mean energy of the middle 80% of its filled states, over all its element's atoms, and its marks are the means around their 10% and 90% points. Its count includes its share of the bonds, so a formally empty shell has one too.", "What a shell has below the lowest energy that is counted, as in the 2s bands of N, O and F, is left out, so its count can be short.", "Energies are from the valence-band top, and states are counted down to −12 eV, or −17 for Cs 5p. A shell may have gaps between its marks, so its centre is a mean and needn't be a level. Weight in a distant band can pull a mark far out, and the centre too.", "The U lowers the filled states of the shell that it acts on and raises the empty ones, so these figures depend on its size.", "The shares of the highest filled and the lowest empty state are means over any states that are degenerate with them. Those within 0.3 eV can differ, since a flatter band nearby can outweigh that state.", "The rest of the states lies in shells that aren't named, such as most elements' outer s, or in no orbital, as between the atoms. Most metals' empty p shells aren't projected on, so their neighbours' counts and shares take in part of that weight.", "The empty d shell of Cs isn't projected on, so the other atoms' shares take in part of that weight.", "These states are calculated without spin–orbit coupling, which would split Cs 5p.", "The remaining notes are on the crystal's structure and ground state.", "In our tests on five chlorides and bromides, the gap in r²SCAN with a U was up to 1.5 eV too narrow. We have tested no fluoride, whose gap may be several eV too narrow.", "r²SCAN+U can choose the wrong magnetic order, or give one to a crystal that really has none."], "values": {"filled_shells": {"Cs 5p": {"electrons_per_atom": 6.0, "centre_eV": -7.12, "lower_mark_eV": -7.6, "upper_mark_eV": -5.4}, "Ni 3d": {"electrons_per_atom": 8.1, "centre_eV": -3.35, "lower_mark_eV": -6.3, "upper_mark_eV": -1.9}, "Pd 4d": {"electrons_per_atom": 8.4, "centre_eV": -2.17, "lower_mark_eV": -6.3, "upper_mark_eV": -0.9}, "F 2p": {"electrons_per_atom": 5.7, "centre_eV": -4.81, "lower_mark_eV": -6.9, "upper_mark_eV": -2.5}}, "shares_within_0.3_eV_of_the_valence_band_top_percent": {"Pd 4d": 83, "F 2p": 10, "Ni 3d": 1, "the rest": 6}, "shares_within_0.3_eV_of_the_conduction_band_bottom_percent": {"Pd 4d": 62, "F 2p": 30, "Ni 3d": 3, "the rest": 6}, "shares_of_the_highest_filled_state_percent": {"Pd 4d": 82, "F 2p": 11, "Ni 3d": 1, "the rest": 6}, "shares_of_the_lowest_empty_state_percent": {"Pd 4d": 67, "F 2p": 28, "the rest": 5}}, "structure": {"cell": {"a": 6.464, "b": 7.544, "c": 10.553}, "sites": [["Cs", "4e", 0, 0.25, 0.6179], ["Ni", "4a", 0, 0, 0], ["Pd", "4c", 0.25, 0.25, 0.25], ["F", "4e", 0, 0.25, 0.9308], ["F", "16j", 0.2291, 0.0638, 0.1196]], "relaxed_in": "r²SCAN+U (U = 2.4 eV on Ni)", "starting_structure": "a calculated one from the Materials Project"}, "ground_state": {"method": "r²SCAN+U", "program": "our DFT code", "energy_above_hull_meV_per_atom": 0, "magnetic_order": "antiferromagnetic"}, "notes_on_the_results": {"notes": ["The highest energy at which Cs 5p holds most of the states is −7.01 eV, with no empty range between that and the next filled states."]}, "run_times": {"this_property": ["Our DFT code, r²SCAN+U single point with density of states (16 atoms, 5×5×5 k-mesh, 12×12×12 k-mesh for the density of states, spin-polarised): 2.3 min on 16 vCPUs (AMD EPYC)."]}}